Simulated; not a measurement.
{"formula": "Ta5N6", "space_group": "P6_3/mcm", "property": "optical response and colour of a metal", "method": {"name": "r²SCAN", "program": "dft", "known_error": "In our tests on 21 metals, its reflectance near 633 nm missed the measured one by 4 percentage points in the median, but by 19 to 28 in copper, TiN and AuAl₂, and in an earlier test by 38 in VN."}, "notes": ["The spectrum is that of independent particles, without local fields or spin–orbit coupling. The free electrons' damping isn't calculated, but taken as 0.1 eV. The transitions between bands are smeared by 0.1 eV, and their lifetimes, which would smooth peaks and dips, are left out.", "A reflectance is a flat surface's at normal incidence, and the colour is that of its mirror reflection in daylight. They and ε are means over polarisations. The film is free-standing and has that mean ε, and the sunlight is AM1.5G. The sphere is far smaller than the wavelength, and a value for a range is a mean over photon energy.", "The lowest plasmon is taken as the first energy at which ε₁ rises through zero with an ε₂ under 2, or under 5 if that zero is sharp. The strongest peak of energy loss can lie far higher. Over 8 eV ε₁ often grazes zero, so the plasmon can be many eV wide, and another zero could have counted. Its energy hasn't been tested against measurement."], "values": {"unscreened_plasma_energy_of_free_electrons_eV": 3.06, "least_unscreened_plasma_energy_over_polarisations_eV": 2.79, "polarisation_of_plasmon_and_onset": "along c", "lowest_plasmon_eV": 16.97, "interband_onset_eV": null, "reflectance_percent": {"450 nm": 46, "550 nm": 46, "633 nm": 49, "650 nm": 50}, "permittivity_at_633_nm": {"ε1": 6.2, "ε2": 20}, "interband_ε2": {"0.5 eV": 22, "0.75 eV": 14, "1 eV": 11, "1.25 eV": 12, "1.5 eV": 16, "2 eV": 19, "3 eV": 13, "5 eV": 9.6}, "colour_CIELAB": {"L*": 74, "a*": 2, "b*": 1, "C*": 2}, "sunlight_absorbed_by_an_opaque_piece_percent": 53, "daylight_through_a_10_nm_film_percent": 27, "width_of_hyperbolic_range_eV": 0.0, "absorption_of_a_small_sphere_in_water_um2_per_um3": {"400 to 700 nm": 14, "700 to 1350 nm": 4.4}, "mean_interband_ε2_from_800_to_2500_nm": 14}, "structure": {"cell": {"a": 5.185, "c": 10.421}, "sites": [["Ta", "4d", "1/3", "2/3", 0], ["Ta", "6g", 0.3241, 0, 0.25], ["N", "12k", 0.3415, 0, 0.6214]], "relaxed_in": "r²SCAN", "starting_structure": "a measured one from the Crystallography Open Database"}, "ground_state": {"method": "r²SCAN", "program": "dft", "energy_above_hull_meV_per_atom": 18, "magnetic_order": "none"}, "notes_on_the_results": {"notes": ["The free electrons' plasma energy is 3.06 eV (2.8 across c and 3.5 along c). The plasmon is given for light polarised along c, where the crystal conducts best. That polarisation's ε₁ first rises through zero at 0.76 eV, but with an ε₂ of 11 that is too damped to count as a plasmon. The lowest zero that is sharp, or has little loss, is the plasmon at 16.97 eV.", "Up to 8 eV, the mean ε₂ of the transitions between bands has a local peak of 22 at 1.8 eV. For light polarised along c, the ε₂ of the transitions between bands is already over 1 at 0.3 eV, the lowest energy that is looked at, so no onset is given. A clear window, in which it stays under 1 just above the plasmon, is looked for only where the plasmon lies under 5 eV.", "At 633 nm, by axis, ε is 8.1 + 17i across c and 2.3 + 26i along c. Depending on the polarisation, it reflects 46% across c and 57% along c, a contrast of 11 points.", "Between 0.5 and 5 eV, a small sphere of it in water absorbs with its most prominent peak at 3.61 eV, where its cross-section for each volume is 36 μm² per μm³ and ε is 0.67 + 4.3i for the polarisation that absorbs most. The sphere's plasmon needs ε₁ near −3.5 and a small ε₂.", "From 2.08 eV to 3.29 eV, ε₁ is negative for one polarisation and positive for another, and that is the widest of several such stretches. But to count as hyperbolic it has to be larger in size than ε₂ in both, and no such range is 0.05 eV wide. Within that stretch it comes nearest at 2.94 eV, where ε is 5.3 + 16i across c and −3.3 + 9.7i along c."]}, "run_times": {"this_property": ["r²SCAN single point with independent-particle optics (22 atoms, 405 k-points, 130 empty bands): 85 min on 4 vCPUs (Intel Xeon 6975P-C)."]}}